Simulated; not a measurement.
{"series": "Crystals of M(GeCl3)2(CO)4 (GeCl3 is [Cl][Ge-]([Cl])[Cl])", "what_changes": "the metal M, or the crystal's form", "about": "These values are gathered from the members' own records, and the series may have further members that aren't given here. A pair of members is compared in the methods that have both. The methods disagree on it if two put it in opposite orders, each by more than any stated margin, and it's otherwise too close to tell if one is within that margin. Signs are counted likewise. A percentage is null where the mean size is within the margin. Agreement between methods doesn't show that they're right.", "quantities": [{"quantity": "the static energy of sublimation, in kJ/mol", "methods_and_checks": ["Plane-wave PAW DFT in VASP 6.6.1, at 520 eV, without spin–orbit coupling. rev-vdW-DF2 relaxed the crystal, with its cell and in its starting symmetry unless a mode at Γ proved clearly unstable, and the free molecule. r²SCAN-D4, r²SCAN+rVV10 and, in all but the dearest crystals, PBE0-D4 are single points on those structures. The compound is taken to stay this crystal and to evaporate whole: melting, other crystal forms, the loss of a ligand and decomposition weren't calculated, so a value doesn't show that it can be sublimed. In a check against measurements, rev-vdW-DF2 met our marks for enthalpies and temperatures, but missed our mark for changes between like compounds. They're mostly halides, carbonyls, cyclopentadienyls and β-diketonates, with no amide or alkoxide. Some vibrations, single points and gases' shapes were redone after its first scores. On 69 measured crystals the enthalpy's mean error was 13% in rev-vdW-DF2, 13% in r²SCAN-D4, 19% in r²SCAN+rVV10 and 11% in PBE0-D4, with biases of +8%, +3%, +17% and +3%. Part of that is the measurements', as two of one compound differ by 13% on average, in the 39 that have several. In rev-vdW-DF2 the change between 92 like pairs was off by 14 kJ/mol (81% of its mean size), with the right sign in 40 of the 53 changes of 10 kJ/mol or more. On 29, the kelvins at which a measured pressure is reached were off by 8%, 12%, 8% and 12%, in that order of methods, and the pressures by a mean 1.0, 1.6, 1.0 and 1.7 powers of ten. For the 16 metal-organics, hypothetical packings included, log10 of the calculated pressure over the measured one averaged +1.2, +1.9, +0.1 and +2.4, and 9 M(acac)3's entropies of sublimation were 12 to 20% too high, which r²SCAN+rVV10's high enthalpies offset. Hypothetical packings were off by 24% in 25 enthalpies and 15% in 6 temperatures, in rev-vdW-DF2. The worst temperature, ZrBr4's, was off by -44%."], "members": [{"member": "Ru(GeCl3)2(CO)4 in P2_1, COD 4343636", "rev-vdW-DF2": 107.5, "r²SCAN-D4": 101.0, "r²SCAN+rVV10": 114.1, "PBE0-D4": 113.1}, {"member": "Ru(GeCl3)2(CO)4 in P2_1/c, COD 4343637", "note": "Free Ru(GeCl3)2(CO)4 has 2 modes under 15 cm⁻¹ in size. Unless it's only a group's turning, such a mode swings too far in the harmonic model, and each may overstate the pressure two to four times.", "rev-vdW-DF2": 118.0, "r²SCAN-D4": 108.8, "r²SCAN+rVV10": 124.2, "PBE0-D4": 120.9}], "agreement": {"margin": 2.0, "all methods": {"on_each_member's_sign": {"agree": 2, "disagree": 0}, "on_each_pair's_order": {"agree": 1, "disagree": 0}}, "r²SCAN-D4 against rev-vdW-DF2": {"on_each_member's_sign": {"agree": 2, "disagree": 0}, "on_each_pair's_order": {"agree": 1, "disagree": 0}, "mean_difference": -7.85, "mean_absolute_difference_as_percent_of_the_mean_size": 7.0, "mean_absolute_difference_in_changes_between_members_as_percent_of_their_mean_size": 25.7}, "r²SCAN+rVV10 against rev-vdW-DF2": {"on_each_member's_sign": {"agree": 2, "disagree": 0}, "on_each_pair's_order": {"agree": 1, "disagree": 0}, "mean_difference": 6.4, "mean_absolute_difference_as_percent_of_the_mean_size": 5.7, "mean_absolute_difference_in_changes_between_members_as_percent_of_their_mean_size": 3.8}, "PBE0-D4 against rev-vdW-DF2": {"on_each_member's_sign": {"agree": 2, "disagree": 0}, "on_each_pair's_order": {"agree": 1, "disagree": 0}, "mean_difference": 4.25, "mean_absolute_difference_as_percent_of_the_mean_size": 3.8, "mean_absolute_difference_in_changes_between_members_as_percent_of_their_mean_size": 25.7}}}]}